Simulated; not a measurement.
{"property": "core-level binding energies and their shifts (XPS)", "surface": "bare Si₀.₅Ge₀.₅(100), with buckled dimers (p(2×2))", "species": "WF6 (tungsten hexafluoride), after a reaction on the surface. It is split into F5W (bonded to the surface's Ge and Si) and F (bonded to the surface's Si). Within the adsorbate 1 W–F bond opened.", "structure_from": "r²SCAN+rVV10 in our DFT code relaxed it, after a search with a learned potential. That search was for the whole adsorbate and met this product on the way, so other products may lie lower, and the barrier to it wasn't calculated. In that functional it lies at -2.15 eV from the clean slab and the free adsorbate.", "series": ["Core levels of the products of the adsorption of compounds of W on bare Si₀.₅Ge₀.₅(100), with buckled dimers (p(2×2)), changing the ligands", "Core levels of the products of the adsorption of the compounds MF6 on bare Si₀.₅Ge₀.₅(100), with buckled dimers (p(2×2)), changing the central atom M", "Core levels of the products of the adsorption of WF6 on the bare (100) faces of group IV, changing the crystal", "Core levels of the products of the adsorption of WF6 on Si₀.₅Ge₀.₅(100), changing how the surface is ended"], "slab": "The slab was cut from the bulk crystal, with 7 atomic layers and an H-capped back. The lowest 2 layers and their H are held. Here its cell has 28 Si, 28 Ge, 16 H, W and 6 F in all, on 1.22 nm², which makes 0.82 of the added species per nm². The alloy is one random arrangement, with each layer half Ge and every dimer Si–Ge, whereas Ge gathers at a real face.", "definition": "A binding energy is the energy that takes one electron out of that atom's core shell, with the other electrons relaxed and the nuclei held, as in the main line of an X-ray photoelectron spectrum (XPS). It counts from the clean face's vacuum level, with the substrate's own lines held where they are on the clean face, as spectra are aligned in practice. A measured spectrum counts from the sample's Fermi level, and so lies several eV lower, so it's the distances between the lines here, the substrate's included, that compare with one. A shift is this line less the other, so that a positive one is a higher binding energy. Its initial-state part is the change in the depth of the shell's Kohn–Sham level without a hole, and its final-state part is the rest, which is negative where the hole is better screened. Satellites, multiplets and vibrations are left out.", "method": "Plane-wave PAW DFT in VASP 6.6.1, in r²SCAN, HSE06 and PBEsol, all on that one structure, with a cutoff of 450 eV, real-space projectors, Gaussian smearing of 0.05 eV, a shifted 2×2 mesh, and the Coulomb kernel cut off across the vacuum. The PAW files are Si_GW, Ge_d, H, W_sv_GW and F. Each energy is the difference of two self-consistent total energies, with and without the hole (ΔSCF). The hole is spherical and has no spin, and the rest of the core is frozen. The runs have no spin. The electron leaves the slab. Our own classical correction turns the thin slab, with a hole in every cell, into a thick solid with one hole. It treats the hole as a charge in a layered dielectric (after Komsa and Pasquarello, Phys. Rev. Lett. 110, 095505, 2013), whose permittivity is the slab's own answer to a field in r²SCAN. With a hole the bands' fillings are held, with few or no empty bands, so VASP's warnings of too few bands and of their order are expected. The energy is minimised until a step gains under 3 meV, or for at most 16 steps (twice, if those still gain over 30), in PBEsol from the ground state's orbitals, and then in each other functional from the last one's. That aims at the state which grows out of the ground state, though where the hole pulls an empty level down, electrons can drift into it. Ge's 3d shell is in the valence, so a hole in its 3p shell stands in for one in 3d. HSE06 took one point of that mesh, plus r²SCAN's change from there to the whole mesh. Charges are Bader's, from critic2, and count the hole's own. They're only a rough guide to a shift, since a hole makes its atom's basin swell, and the border between two atoms of one element moves easily. So a species' gain of Bader electrons overstates what the hole draws from the slab, most of all where its atom is bonded to the surface. A bond here is a distance within about 0.4 Å of the sum of two covalent radii.", "scale": "The calculation gives only differences, so each functional is made to match one measured line of each element, which no shift depends on: W 4f7/2 at 31.4 eV from the Fermi level in tungsten (as given by the X-Ray Data Booklet), with HSE06 made to match r²SCAN on a smaller cell of it; F 1s at 694.31 eV in HF gas (as given by Beach, 1985); Ge 3d5/2 at 36.85 eV in GeH4 gas (our estimate from the unresolved doublet's 36.9 eV in Perry and Jolly, 1973, on a later calibration); Si 2p3/2 at 107.1 eV in SiH4 gas (our estimate from the 107.3 eV that Ozaki et al., 2016 give for Si 2p, which we take for the doublet's centre).", "known_errors": "Our lab check was on bare and ended faces of Si, Ge, diamond and SiC, small organic molecules on Si and Ge, and bare III–V faces. r²SCAN missed 31 measured shifts between two lines of one element in one sample by 0.12 eV on average, or 25% of their mean size (HSE06 by 0.12 eV and PBEsol by 0.14 eV), and by 0.6 at most, and had the right sign in 24 of the 25 of 0.2 eV or more. It missed 6 distances between lines of unlike elements by 0.17 eV on average, or 0.06% (HSE06 by 0.16 eV and PBEsol by 0.24 eV), and by 0.3 at most. In a change of those from one species or surface to another it missed by 0.23 eV, or 25% of the changes' mean size. That met our own marks. It had no case like this one, with such a species on this sort of substrate, so these values' errors may be larger. A transition metal's own line in a compound is less sure: r²SCAN missed 6 measured shifts of Ti, Cr, Fe and Co between gases by 0.45 eV on average, or 18% (HSE06 by 0.30 eV). The scale of W is set in a metallic crystal, and carries over to other materials less well. On such scales r²SCAN's binding energies of gases were off from measurements by -0.1 to +0.1 eV for Sn, -1.2 to -0.3 eV for Ti, -1.1 to -0.3 eV for Cr, +0.3 to +0.4 eV for Fe and +0.2 to +0.9 eV for Co (at most 0.3%), and no other element was tested. A distance between such a line and another element's has that error too, and shifts between like compounds should be surer. On the molecules by which we chose the PAW files, r²SCAN's shifts differed on average from those of all-electron PySCF, whose whole core relaxes, by 0.07 eV for W (1%; 4 molecules; 0.03 eV in the final-state part alone), 0.03 eV for F (3%; 8 molecules; 0.01 eV in the final-state part alone), 0.04 eV for Ge (1%; 5 molecules; 0.10 eV in the final-state part alone) and 0.18 eV for Si (7%; 6 molecules; 0.11 eV in the final-state part alone). In tests on a few insulators and semiconductors, a line moved by 0.03 eV on average and 0.16 at most with the holes twice as far apart, at the same coverage (21 holes, in PBEsol); by 0.03 eV on average and 0.10 at most with a thicker slab (9 holes, in PBEsol); by 0.01 eV on average and 0.08 at most with a finer k-mesh (15 holes, in PBEsol); by 0.03 eV on average and 0.13 at most with a cutoff of 600 eV and exact projectors (9 holes, in r²SCAN). Between our thin slabs of one compound, the distance of the substrate's own lines from each other varies by up to about 0.4 eV (0.7 in SrTiO₃). No shift of a surface species from a free molecule was checked against measurements, and such a one also has the error of the face's vacuum level. The lines are for this coverage, and include the field of the species in the other cells. In three PBEsol tests outside metals, a quarter of the coverage moved a line by 0.14 to 0.37 eV, or 14 to 27% of the species' change to the vacuum level. A line also depends on its structure: bonds 0.02 Å shorter moved one molecule's Hf 4f by 0.22 eV.", "substrate": {"about": "Its own lines are of a hole on one atom near the clean slab's middle, which is only 4 Å under its outermost atoms, moved by their initial-state shifts to the mean of that element's atoms there.", "binding_energy_eV": {"Si 2p3/2": {"r²SCAN": 104.21, "HSE06": 104.23, "PBEsol": 104.29}, "Ge 3d5/2": {"r²SCAN": 33.92, "HSE06": 33.94, "PBEsol": 33.93}}, "standard_deviation_of_those_atoms'_levels_in_r²SCAN_eV": {"Si": 0.13, "Ge": 0.08}, "electronic_permittivity_in_the_slab's_middle_in_r²SCAN": 13.9, "change_of_the_vacuum_level_from_the_clean_face's_in_r²SCAN_eV": 0.55}, "lines": [{"line": "W 4f7/2", "atom": "W1", "which_is": "W in F5W, bonded to 5 F, and to 2 Ge of the surface", "atoms_like_it_with_itself": 1, "bond_lengths_ang": {"F": [1.85, 1.85, 1.86, 1.86, 2.23], "surface Ge": [2.59, 2.91]}, "height_over_the_clean_face's_outermost_heavy_atom_ang": 1.2, "doubt": "Its energy was slow to settle, probably as electrons drifted into a level that the hole pulls down. So every functional's value may include some or all of that transfer, and a measured line may be split, or lie higher. ", "binding_energy_eV": {"r²SCAN": 39.66, "HSE06": 39.91, "PBEsol": 39.23}, "shifts": [{"from": "free WF6's W bonded to 6 F", "eV": {"r²SCAN": -6.21, "HSE06": -6.54, "PBEsol": -5.95}, "initial-state_part_in_r²SCAN_eV": -2.02, "final-state_part_in_r²SCAN_eV": -4.19}], "in_r²SCAN": {"bader_charge_without_and_with_the_hole_e": [2.57, 2.23], "species'_gain_of_bader_electrons_with_the_hole": 1.05, "correction_for_the_hole's_images_already_included_eV": 2.18}}, {"line": "F 1s", "atom": "F2", "which_is": "F in F5W, bonded to W, and to Si of the surface", "atoms_like_it_with_itself": 1, "bond_lengths_ang": {"W": [2.23], "surface Si": [1.73]}, "height_over_the_clean_face's_outermost_heavy_atom_ang": 0.9, "doubt": "Its energy was slow to settle, probably as electrons drifted into a level that the hole pulls down. So every functional's value may include some or all of that transfer, and a measured line may be split, or lie higher. ", "binding_energy_eV": {"r²SCAN": 691.07, "HSE06": 690.92, "PBEsol": 690.96}, "shifts": [{"from": "free WF6's F bonded to W", "eV": {"r²SCAN": -2.33, "HSE06": -2.53, "PBEsol": -2.38}, "initial-state_part_in_r²SCAN_eV": -0.25, "final-state_part_in_r²SCAN_eV": -2.08}], "in_r²SCAN": {"bader_charge_without_and_with_the_hole_e": [-0.84, -0.09], "species'_gain_of_bader_electrons_with_the_hole": 0.31, "correction_for_the_hole's_images_already_included_eV": 2.36}}, {"line": "F 1s", "atom": "F3", "which_is": "F, bonded to Si of the surface", "atoms_like_it_with_itself": 1, "bond_lengths_ang": {"surface Si": [1.61]}, "height_over_the_clean_face's_outermost_heavy_atom_ang": 1.0, "binding_energy_eV": {"r²SCAN": 690.26, "HSE06": 690.13, "PBEsol": 690.18}, "shifts": [{"from": "free WF6's F bonded to W", "eV": {"r²SCAN": -3.13, "HSE06": -3.32, "PBEsol": -3.16}, "initial-state_part_in_r²SCAN_eV": -1.53, "final-state_part_in_r²SCAN_eV": -1.6}], "in_r²SCAN": {"bader_charge_without_and_with_the_hole_e": [-0.85, -0.05], "species'_gain_of_bader_electrons_with_the_hole": 0.12, "correction_for_the_hole's_images_already_included_eV": 2.44}}, {"line": "F 1s", "atom": "F4", "which_is": "F in F5W, bonded to W", "atoms_like_it_with_itself": 1, "bond_lengths_ang": {"W": [1.86]}, "height_over_the_clean_face's_outermost_heavy_atom_ang": 3.0, "doubt": "Its energy was slow to settle, probably as electrons drifted into a level that the hole pulls down. So every functional's value may include some or all of that transfer, and a measured line may be split, or lie higher. ", "binding_energy_eV": {"r²SCAN": 689.55, "HSE06": 689.47, "PBEsol": 689.57}, "shifts": [{"from": "free WF6's F bonded to W", "eV": {"r²SCAN": -3.84, "HSE06": -3.98, "PBEsol": -3.77}, "initial-state_part_in_r²SCAN_eV": -1.28, "final-state_part_in_r²SCAN_eV": -2.56}], "in_r²SCAN": {"bader_charge_without_and_with_the_hole_e": [-0.57, 0.05], "species'_gain_of_bader_electrons_with_the_hole": 0.67, "correction_for_the_hole's_images_already_included_eV": 2.69}}, {"line": "F 1s", "atom": "F5", "which_is": "F in F5W, bonded to W", "atoms_like_it_with_itself": 3, "bond_lengths_ang": {"W": [1.85]}, "height_over_the_clean_face's_outermost_heavy_atom_ang": 1.7, "doubt": "Its energy was slow to settle, probably as electrons drifted into a level that the hole pulls down. So every functional's value may include some or all of that transfer, and a measured line may be split, or lie higher. ", "binding_energy_eV": {"r²SCAN": 690.04, "HSE06": 690.04, "PBEsol": 689.97}, "shifts": [{"from": "free WF6's F bonded to W", "eV": {"r²SCAN": -3.35, "HSE06": -3.41, "PBEsol": -3.37}, "initial-state_part_in_r²SCAN_eV": -0.69, "final-state_part_in_r²SCAN_eV": -2.66}], "in_r²SCAN": {"bader_charge_without_and_with_the_hole_e": [-0.59, 0.03], "species'_gain_of_bader_electrons_with_the_hole": 0.57, "range_of_the_like_atoms'_initial-state_shifts_from_this_one_eV": [-0.03, 0.24], "correction_for_the_hole's_images_already_included_eV": 2.46}}, {"line": "Ge 3d5/2", "atom": "Ge6", "which_is": "surface Ge bonded to Si and 3 Ge, and to W of the species", "atoms_like_it_with_itself": 1, "bond_lengths_ang": {"Si": [2.43], "Ge": [2.47, 2.47, 2.51], "species W": [2.91]}, "height_over_the_clean_face's_outermost_heavy_atom_ang": -1.7, "binding_energy_eV": {"r²SCAN": 34.06, "HSE06": 34.14, "PBEsol": 34.05}, "shifts": [{"from": "the substrate's own line", "eV": {"r²SCAN": 0.15, "HSE06": 0.2, "PBEsol": 0.13}, "initial-state_part_in_r²SCAN_eV": 0.17, "final-state_part_in_r²SCAN_eV": -0.02}], "in_r²SCAN": {"bader_charge_without_and_with_the_hole_e": [-0.28, -0.64], "correction_for_the_hole's_images_already_included_eV": 2.23}}, {"line": "Si 2p3/2", "atom": "Si7", "which_is": "surface Si bonded to Si and 2 Ge, and to F of the species", "atoms_like_it_with_itself": 2, "bond_lengths_ang": {"Si": [2.36], "Ge": [2.41, 2.46], "species F": [1.61]}, "height_over_the_clean_face's_outermost_heavy_atom_ang": -0.5, "binding_energy_eV": {"r²SCAN": 105.23, "HSE06": 105.3, "PBEsol": 105.2}, "shifts": [{"from": "the substrate's own line", "eV": {"r²SCAN": 1.02, "HSE06": 1.07, "PBEsol": 0.91}, "initial-state_part_in_r²SCAN_eV": 0.68, "final-state_part_in_r²SCAN_eV": 0.34}], "in_r²SCAN": {"bader_charge_without_and_with_the_hole_e": [0.96, 0.21], "range_of_the_like_atoms'_initial-state_shifts_from_this_one_eV": [0.0, 0.2], "correction_for_the_hole's_images_already_included_eV": 2.25}}, {"line": "Ge 3d5/2", "atom": "Ge8", "which_is": "surface Ge bonded to 2 Ge and Si, and to W of the species", "atoms_like_it_with_itself": 1, "bond_lengths_ang": {"Ge": [2.43, 2.51], "Si": [2.46], "species W": [2.59]}, "height_over_the_clean_face's_outermost_heavy_atom_ang": -0.5, "binding_energy_eV": {"r²SCAN": 34.08, "HSE06": 34.24, "PBEsol": 34.03}, "shifts": [{"from": "the substrate's own line", "eV": {"r²SCAN": 0.16, "HSE06": 0.31, "PBEsol": 0.1}, "initial-state_part_in_r²SCAN_eV": 0.26, "final-state_part_in_r²SCAN_eV": -0.1}], "in_r²SCAN": {"bader_charge_without_and_with_the_hole_e": [-0.1, -0.5], "correction_for_the_hole's_images_already_included_eV": 2.25}}], "agreement_of_the_functionals": {"shifts_whose_sign_they_agree_on": 8, "shifts_whose_sign_they_disagree_on": 0, "their_mean_span": "0.21 eV, or 8% of the shifts' mean size"}, "clean_face's_top_atoms'_binding_energies_in_r²SCAN_eV": ["Ge bonded to Si and 2 Ge, 0.0 Å deep: 33.40", "Si bonded to 3 Ge, 0.9 Å deep: 104.36", "Ge bonded to 2 Si and Ge, 0.0 Å deep: 33.38", "Ge bonded to 3 Si, 0.1 Å deep: 33.32", "Si bonded to Si and 2 Ge, 0.9 Å deep: 104.31", "Si bonded to 2 Si and Ge, 0.9 Å deep: 104.28", "Ge bonded to Si and 3 Ge, 1.5 Å deep: 33.81", "Si bonded to Si and 3 Ge, 1.6 Å deep: 104.17"], "structure": {"about": "In Å, with z along the outward normal. The atoms with lines are numbered, and the rest of the species and the slab's nearest atoms follow.", "cell_ang": [[11.067, 0.0, 0.0], [0.0, 11.067, 0.0], [0.0, 0.0, 23.0]], "atoms": ["W1 0.00 0.00 0.00", "F2 -1.75 -1.36 -0.25", "F3 -1.65 4.01 -0.16", "F4 -0.28 -0.39 1.80", "F5 1.69 0.51 0.57", "Ge6 -0.57 -0.12 -2.85", "Si7 -1.41 3.61 -1.70", "Ge8 0.37 1.91 -1.71", "F 0.78 -1.57 -0.61", "F -1.50 1.08 0.24", "Si -2.56 -0.98 -1.73", "Si -0.33 5.37 -2.85", "Ge -3.28 2.45 -2.66", "Ge 2.34 2.69 -2.91", "Ge -1.90 1.34 -4.33", "Ge 0.99 -1.59 -4.08", "Si 2.29 -3.10 -2.72", "Ge -4.30 0.70 -1.14", "Ge 1.27 -4.75 -1.21", "Si -3.34 -2.90 -2.82", "Si 0.89 4.03 -4.36"]}, "run_times": ["the ground state of a slab in VASP, in PBEsol and then r²SCAN, with its answer to a field (79 atoms): 2,116 s on 16 vCPUs (AMD EPYC).", "the ground state of a slab in VASP, in PBEsol and then r²SCAN and then HSE06 (79 atoms): 1,905 s on 16 vCPUs (AMD EPYC).", "a core hole of a slab in VASP, in PBEsol and then r²SCAN, 8 runs (79 atoms): 673 to 1,470 s each on 16 vCPUs (AMD EPYC, Intel Xeon).", "a core hole of a slab in VASP, in PBEsol and then r²SCAN and then HSE06, 8 runs (79 atoms): 1,008 to 1,747 s each on 16 vCPUs (AMD EPYC, Intel Xeon)."]}